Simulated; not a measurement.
{"formula": "ZnGa2O4", "space_group": "Imma", "property": "doping limits", "method": {"name": "r²SCAN supercells of the charged native defects, at one k-point, corrected for their size, and set against HSE06's band edges", "program": "VASP 6.6.1, with our DFT code for the band edges and the permittivity, and pydefect 0.10.1 for the correction", "known_error": "Where two crystals' limits differed by 0.75 eV or more, the one with the lower value had reached the higher measured carrier density in 26 of 26 p-type pairs, mostly against three oxides, and 36 of 47 n-type ones, and in wide gaps the limits can be too hopeful by 0.7 eV or more."}, "notes": ["The limits are from vacancies of Zn, Ga and O; interstitial Zn, Ga and O; the antisites O on Zn, O on Ga, Zn on O, Ga on O, Ga on Zn and Zn on Ga. Net charges are in brackets, with any spin. With its electrons paired, each is taken at its usual charges, or, if it has none, at growing charges of both signs, up to one that is too great for it, and beyond 4 only as far as its ions' full charges lead. Unpaired electrons are tried where one of those states has a level for them. A listed state needn't be the defect's stable one anywhere in the gap, and at a high charge may include carriers that the host traps beside it. The supercell has 84 atoms, and its images lie 10.2 Å apart. There, at one mean-value k-point, away from Γ, VASP relaxed 102 defect structures with PBEsol, and then, with r²SCAN, each defect's best at each charge that it held. A relaxation stops, often at its first step in the second functional, once it is predicted to gain under 4 meV more in the first or 8 meV in the second, and that gain is counted. One that runs out of steps may have up to 50 meV left. The size correction (after Kumagai and Oba) uses a static permittivity of 10.8 to 11.9 by axis.", "A limit is the Fermi level at which the first of these native defects costs nothing, and says nothing of whether a dopant dissolves or is shallow.", "The remaining notes are on the crystal's structure and ground state.", "The gap of an oxide of Zn, Cd, In or tetravalent Sn in r²SCAN is often half the real one."], "caution": "Some of these results are doubtful; see the notes after them.", "values": {"host_band_gap_eV": 3.36, "p_type_limit_above_valence_band_eV": 2.0, "n_type_limit_below_conduction_band_eV": -0.02, "growth_for_these_limits": "the best for each doping"}, "structure": {"cell": {"a": 5.811, "b": 5.934, "c": 8.328}, "sites": [["Zn", "4c", 0.25, 0.25, 0.25], ["Ga", "4a", 0, 0, 0], ["Ga", "4e", 0, 0.25, 0.6347], ["O", "8h", 0, 0.005, 0.2354], ["O", "8i", 0.2352, 0.25, 0.9979]], "relaxed_in": "r²SCAN", "starting_structure": "a guess, made by putting other elements into another crystal's structure, and relaxing or resizing it with learned potentials"}, "ground_state": {"method": "r²SCAN", "program": "our DFT code", "energy_above_hull_meV_per_atom": 57, "magnetic_order": "none"}, "notes_on_the_results": {"notes": ["Aligned by the mean electrostatic potential, HSE06's valence-band top lies 0.99 eV below r²SCAN's, and its conduction-band bottom 0.32 eV above r²SCAN's, whose gap is 2.06 eV with the supercell's settings. The chemical potentials are bounded by the crystal's competing phases, calculated in our DFT code with r²SCAN at 0 K, and by O₂ at 1000 K and 1 bar, with free energies from CODATA and the NIST-JANAF tables. Any lower form of its own formula is ignored. These energies put the crystal 3 meV per atom above its competing phases of other formulas, which is within the functional's error, so it is taken as level with them, which narrows the chemical potentials' range or fixes them.", "p-type limit: 2.00 eV, counted from the valence-band top into the gap. With the Fermi level there, Ga on Zn (+) costs nothing. This is with chemical potentials, counted from the elements at 0 K, of −2.17 eV for Zn, −3.57 eV for Ga and −1.10 eV for O, in equilibrium with O₂ gas at 1000 K and 1 bar, solid Ga₂O₃ from the Materials Project and solid ZnO from the Materials Project.", "In that growth, with the Fermi level at the valence-band top, the formation energies, in the order in which the donors would pin it, are −2.00 eV for Ga on Zn (+), −0.67 eV for the O vacancy (2+), 0.03 eV for interstitial Ga (3+), 0.20 eV for Zn on O (4+), 0.46 eV for Ga on O (5+), 0.33 eV for interstitial Zn (2+), 1.55 eV for Ga on O (4+, spin 1/2), 1.47 eV for Zn on O (3+, spin 1/2), 2.27 eV for Ga on O (3+), 2.69 eV for Zn on O (2+), 1.44 eV for the O vacancy (+, spin 1/2), 3.53 eV for interstitial Ga (2+, spin 1/2), 5.06 eV for Ga on O (2+, spin 1/2), 5.45 eV for interstitial Ga (+), 5.82 eV for O on Ga (+) and 7.64 eV for Ga on O (+). Ga on Zn (+) has 6 O at 1.97 to 2.01 Å, where Zn had 6 O at 2.06 to 2.10 Å.", "n-type limit: −0.02 eV, counted from the conduction-band bottom into the gap, and so inside the band. Only with the Fermi level there would Zn on Ga (−) cost nothing. In a gap this wide, the error in that edge leaves it open whether n-type doping is hindered. This is with chemical potentials, counted from the elements at 0 K, of 0.00 eV for Zn, −0.31 eV for Ga and −3.27 eV for O, in equilibrium with elemental Zn, solid Ga₂O₃ from the Materials Project and solid ZnO from the Materials Project.", "In that growth, with the Fermi level at the conduction-band bottom, the formation energies, in the order in which the acceptors would pin it, are 0.02 eV for Zn on Ga (−), 1.69 eV for the Zn vacancy (2−), 3.18 eV for the Ga vacancy (3−), 7.42 eV for O on Zn (4−), 9.42 eV for O on Ga (5−), 8.29 eV for O on Ga (4−, spin 1/2), 4.41 eV for interstitial O (2−), 7.60 eV for O on Zn (3−, spin 1/2), 5.56 eV for the Ga vacancy (2−, spin 1/2), 8.51 eV for O on Ga (3−), 7.12 eV for O on Zn (2−), 9.28 eV for O on Ga (2−, spin 1/2), 5.00 eV for interstitial O (−, spin 1/2), 6.27 eV for Ga on O (−), 8.50 eV for O on Zn (−, spin 1/2) and 10.38 eV for O on Ga (−). Where a defect costs more at a greater charge, by these energies it never takes that charge with the Fermi level in the gap. Zn on Ga (−) has 4 O at 1.95 to 1.99 Å, where Ga had 4 O at 1.86 to 1.89 Å.", "HSE06 often falls short in a gap this wide. DD-RSH-CAM, a hybrid whose exact exchange follows the crystal's screening in r²SCAN, puts the band edges 4.9 eV apart, by our DFT code and without spin–orbit coupling. In oxides that is often 0.5 eV or more too wide. With its edges in place of HSE06's, the same defects would give a p-type limit of 3.26 eV and an n-type limit of 0.23 eV. In our tests on four oxides and nitrides, published n-type limits lay within about 0.2 eV of DD-RSH-CAM's, and three p-type ones between the two hybrids'.", "O on Zn (2+), O on Zn (4+), O on Zn (+), O on Zn (3+), O on Ga (3+), O on Ga (2+) and the Zn vacancy (−) are left out, since each doesn't hold that charge here, and takes electrons from the valence band or from distant atoms. Zn on O (2−), Zn on O (−), Ga on O (3−), Ga on O (2−) and Ga on Zn (−) are left out, since each doesn't hold that charge here, and gives electrons to the conduction band or to distant atoms. Whether a defect holds a charge was tested only in PBEsol or r²SCAN, so a state that is left out might be held with the Fermi level between r²SCAN's band edge and HSE06's. The n-type limit lies beyond r²SCAN's own band edge, so such a state could pin the Fermi level sooner. A hole or an electron in a wide orbital that is made of a band's own states is taken to move with that band's edge from r²SCAN to HSE06. The formation energies above include that change, which is 0.32 eV for interstitial Ga (2+, spin 1/2) and 0.99 eV for the Ga vacancy (2−, spin 1/2).", "The remaining notes are on the crystal's structure and ground state.", "The crystal lies 57 meV per atom above another structure of this formula, one from the Materials Project in space group Fd-3m."]}, "run_times": {"this_property": ["Our DFT code, r²SCAN single point (14 atoms, 4×4×4 k-mesh): 8 s on 4 vCPUs (AMD EPYC).", "Our DFT code, HSE06 single point (14 atoms, 4×4×4 k-mesh): 16 s on 16 vCPUs (AMD EPYC).", "Our DFT code, r²SCAN single point with band energies (14 atoms, 5×5×5 k-mesh, bands at 4 k-points): 12 s on 4 vCPUs (AMD EPYC).", "Our DFT code, r²SCAN DFPT Γ-point phonons, permittivity and Born charges with their ground state (14 atoms, 5×5×5 k-mesh, further k-points of its own for the field's response): 43 s on 16 vCPUs (AMD EPYC).", "pydefect, finite-size charge corrections, 136 runs: 2 to 3 s each on 4 vCPUs, summing to 5.0 min.", "Our DFT code, r²SCAN DFPT permittivity and Born charges with their ground state (14 atoms, 5×5×5 k-mesh, further k-points of its own for the field's response): 24 s on 16 vCPUs (AMD EPYC).", "Our DFT code, RPA@r²SCAN dielectric matrix at one q-point with its ground state (14 atoms, 4 k-points, 1,289 empty bands, 150 eV screening cutoff): 23 s on 16 vCPUs (AMD EPYC).", "Our DFT code, DD-RSH-CAM single point (14 atoms, 4×4×4 k-mesh): 33 s on 16 vCPUs (AMD EPYC).", "Our DFT code, DD-RSH-CAM's screened stand-in single point with band energies (14 atoms, 4×4×4 k-mesh, bands at 1 k-point): 41 s on 16 vCPUs (AMD EPYC).", "Its runs, timed or not, include those on the perfect crystal, and any on an element, but not those behind its hull of competing phases."]}}